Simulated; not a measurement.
{"formula": "YGa2Al", "space_group": "Pnma", "property": "Bader charges", "method": {"name": "r²SCAN, with Bader's analysis of the density", "program": "our DFT code", "known_error": "In our tests on over 100 crystals, our DFT code's and VASP's mean charges of an element differed by 0.01 e in the median, and by about 0.3 e at most, in perchlorates, where our DFT code's match a calculation with all the electrons."}, "notes": ["Sites are numbered by element in the order of the structure's list, and are given only where an element's atoms differ by 0.05 e or more.", "A Bader charge is not an oxidation state: in a salt it's usually smaller, and in an alloy it also counts how the atoms share the space.", "Our own script averages the atoms' charges, and gives any maximum of the density on a bond between two like atoms of a non-metal or metalloid to those atoms.", "Electrons between the atoms, as in an electride, count as an atom's unless the density has a maximum there."], "values": {"mean_charges_e": {"Y": 1.61, "Ga": -1.36, "Al": 1.12}, "charges_of_unlike_sites_e": {"Ga1": -0.77, "Ga2": -1.4, "Ga3": -1.38, "Ga4": -1.9}, "mean_basin_volumes_Å3": {"Y": 16.8, "Ga": 24.8, "Al": 12.1}}, "structure": {"cell": {"a": 13.803, "b": 4.169, "c": 10.907}, "sites": [["Y", "4c", 0.0506, 0.25, 0.2464], ["Y", "4c", 0.3009, 0.25, 0.46], ["Ga", "4c", 0.0398, 0.25, 0.9735], ["Ga", "4c", 0.1119, 0.25, 0.7714], ["Ga", "4c", 0.2953, 0.25, 0.7411], ["Ga", "4c", 0.3664, 0.25, 0.9473], ["Al", "4c", 0.0566, 0.25, 0.5492], ["Al", "4c", 0.2966, 0.25, 0.1662]], "relaxed_in": "r²SCAN", "starting_structure": "a calculated one from the Alexandria database"}, "ground_state": {"method": "r²SCAN", "program": "our DFT code", "energy_above_hull_meV_per_atom": 5, "magnetic_order": "none"}, "run_times": {"this_property": ["Our DFT code, r²SCAN single point with Bader charges (32 atoms, 144 k-points): 79 s on 16 vCPUs (Intel Xeon)."]}}